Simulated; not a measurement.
{"formula": "Fe2Ti2O7", "space_group": "C2/m", "property": "refractive index and optical absorption", "method": {"name": "r²SCAN+U by independent particles, moved to HSE06's gap, without excitons, local fields, phonons or spin–orbit coupling", "program": "dft", "known_error": "We have no test on magnets, and in our tests on 54 other crystals with direct gaps over 1.2 eV, it missed the refractive index measured below the gap by 3% on average."}, "notes": ["In a magnet one shift for all transitions is crude, and those within an ion's own shell, which colour many such crystals, are missing.", "The onsets share the error of HSE06's gap. In our tests on 44 magnetic insulators of 3d metals, HSE06 missed the measured gap, mostly an edge of absorption, by 0.7 eV on average, and was usually too wide.", "Coordinates of k are in the reciprocal axes of the conventional cell.", "The remaining notes are on the crystal's structure and ground state.", "In our tests on oxides, the gap in r²SCAN with a U missed measured ones by 0.5 eV on average, and was about as often too wide as too narrow.", "r²SCAN+U can choose the wrong magnetic order, or give one to a crystal that really has none."], "structure": {"cell": {"a": 6.25, "b": 8.59, "c": 5.131, "beta": 100.99}, "sites": [["Fe", "4g", 0, 0.3132, 0], ["Ti", "4i", 0.2545, 0, 0.3928], ["O", "2c", 0, 0, 0.5], ["O", "4i", 0.4364, 0, 0.7383], ["O", "8j", 0.2259, 0.1796, 0.1964]], "relaxed_in": "r²SCAN+U (U = 2.5 eV on Fe and 1.4 eV on Ti)", "starting_structure": "a calculated one from the Alexandria database"}, "values": {"refractive_index_at_long_wavelengths": 2.13, "electronic_permittivity": 4.53, "refractive_index_at_589_nm": 2.21, "refractive_index_at_589_nm_by_polarisation": {"at 25° from c": 2.16, "along b": 2.2, "at 14° from a": 2.27}, "birefringence_at_long_wavelengths": 0.103, "birefringence_at_589_nm": 0.119, "abbe_number": 18, "onset_of_direct_absorption_at_1_per_μm_eV": 3.81, "onset_above_band_gap_eV": 0.15, "onset_of_direct_absorption_at_10_per_μm_eV": 4.13, "direct_absorption_at_589_nm_per_μm": 0, "efficiency_of_an_ideal_solar_cell_0.5_μm_thick_by_direct_absorption_percent": 0.3}, "ground_state": {"method": "r²SCAN+U", "program": "dft", "energy_above_hull_meV_per_atom": 91, "magnetic_order": "antiferromagnetic"}, "notes_on_the_results": {"notes": ["Every transition is moved up by 1.01 eV, which makes the least direct gap 3.71 eV, as in HSE06. The band gap in HSE06 is 3.66 eV, and without phonons nothing is absorbed between the two.", "The transition across r²SCAN+U's least direct gap, at a point near k = (0.03, 0, −0.06), is weak: its Kane energy 2|p|²/m is 0.09 eV, as a mean over polarisations. The first transition at that point whose mean Kane energy is 1 eV or more lies 1.96 eV higher.", "Some polarisation reaches 1 per μm at 3.75 eV, and at 3.93 eV all of them do, a spread of 0.18 eV. The first polarisation lies at 44° from c and the last at 13° from c, 57° apart.", "Up to 11 eV, the mean ε₂, smoothed by 0.1 eV, has peaks of 5.3 at 5.1 eV, 5.0 at 5.6 eV and 6.0 at 7.5 eV."]}, "run_times": {"this_property": ["HSE06 single point with band energies (11 atoms, 48 k-points, bands at 6 k-points, spin-polarised): 39 s on 16 vCPUs (Intel Xeon).", "r²SCAN+U single point with independent-particle optics, 2 runs (11 atoms, 288 k-points, spin-polarised): 56 s (1 k-point for the optics, 38 empty bands) and 4.2 min (51 empty bands, k·p interpolation between the k-points) on 16 vCPUs (AMD EPYC).", "Together these used 93 vCPU-minutes."]}}